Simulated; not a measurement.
{"formula": "KMo3S3", "space_group": "P6_3/m", "property": "band gap", "method": {"name": "HSE06, without phonons or spin–orbit coupling", "program": "dft", "known_error": "In our tests HSE06 closed several narrow gaps, of up to 0.3 eV, and an optical one of 0.75 eV. A zero can also be false where the real crystal has a lower symmetry."}, "notes": ["The calculation keeps the crystal's symmetry, so it could miss a gap that needs orbitals or charges to order, or atoms to pair."], "caution": "The crystal's structure or ground state is in some doubt; see the notes after the results.", "values": {"band_gap_eV": 0.0}, "structure": {"cell": {"a": 8.71, "c": 4.409}, "sites": [["K", "2c", "1/3", "2/3", 0.25], ["Mo", "6h", 0.1559, -0.0327, 0.25], ["S", "6h", -0.0643, 0.6418, 0.25]], "relaxed_in": "r²SCAN+rVV10", "starting_structure": "a calculated one from the Materials Project"}, "ground_state": {"method": "r²SCAN+rVV10", "program": "dft", "energy_above_hull_meV_per_atom": 0, "band_gap_eV": 0.0, "magnetic_order": "none"}, "notes_on_the_results": {"notes": ["The valence and conduction bands overlap, by at least 0.04 eV.", "The remaining notes are on the crystal's structure and ground state.", "The crystal's relaxation moved far from the starting structure.", "The ground state's bands, in r²SCAN+rVV10, touch or overlap only slightly, and that functional can close a real gap."]}, "run_times": {"this_property": ["HSE06 single point with band energies (14 atoms, 54 k-points, bands at 4 k-points): 40 s on 16 vCPUs (AMD EPYC).", "HSE06 single point (14 atoms, 54 k-points): 20 s on 16 vCPUs (AMD EPYC).", "Together these used 16 vCPU-minutes."]}}